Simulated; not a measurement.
{"formula": "SrCr(PO4)2", "space_group": "C2/m", "property": "magnetic ground state among collinear orders", "method": {"name": "r²SCAN+U (U = 1 eV on Cr)", "program": "dft", "known_error": "On oxides and halides with a U in our tests, it told rightly whether a magnet has a net moment or is an antiferromagnet in 158 of 184, missed measured ordered moments by 0.3 μB on average, and gave an order to 10 of 11 that really have none. Its competing phases and elements may have used one too. Put on one zero, their energies agreed within 0.13 meV per atom in nine of ten, but about one magnetic run in fifty ended in another state."}, "notes": ["The moments are spins alone, and a site's is that within a sphere whose radius is about 0.4 of its atom's shortest bond.", "A label such as O1 counts that element's sites, in the structure's order."], "caution": "Some of these results are doubtful; see the notes after them.", "values": {"magnetic_order": "ferromagnetic", "kind_of_order_is_decided_in_this_method": false, "net_moment_μB_per_formula_unit": 2.0, "magnetisation_T": 0.16, "site_moments_μB": {"Cr": 1.78, "O1": -0.07}, "list_of_orders": [{"order": "spins opposed in none of the Cr–Cr pairs at 4.70 Å, none at 5.17 Å and all at 7.36 Å", "energy_meV_per_magnetic_atom": -0.1}, {"order": "parallel spins", "energy_meV_per_magnetic_atom": 0}, {"order": "spins opposed in half of the Cr–Cr pairs at 4.70 Å, all at 5.17 Å and all at 7.36 Å", "energy_meV_per_magnetic_atom": 1.4}, {"order": "spins opposed in half of the Cr–Cr pairs at 4.70 Å, all at 5.17 Å and none at 7.36 Å", "energy_meV_per_magnetic_atom": 1.4}, {"order": "spins opposed in all of the Cr–Cr pairs at 4.70 Å, none at 5.17 Å and all at 7.36 Å", "energy_meV_per_magnetic_atom": 12.0}]}, "structure": {"cell": {"a": 7.847, "b": 5.166, "c": 7.358, "beta": 94.75}, "sites": [["Sr", "2a", 0, 0, 0], ["Cr", "2c", 0, 0, 0.5], ["P", "4i", 0.3713, 0, 0.7123], ["O", "4i", 0.2327, 0, 0.5494], ["O", "4i", 0.3074, 0, 0.9], ["O", "8j", 0.0192, 0.2544, 0.3086]], "relaxed_in": "r²SCAN+U (U = 1 eV on Cr)", "starting_structure": "a calculated one from the Open Quantum Materials Database"}, "ground_state": {"method": "r²SCAN+U", "program": "dft", "energy_above_hull_meV_per_atom": 11}, "notes_on_the_results": {"notes": ["By their coarse meshes of k-points, the list's energies can be several meV off.", "The magnetic order is undecided, since the lowest states are too close to rank with confidence. One of them has opposed spins and no net moment, and the values are for another.", "This is the lowest state found from 12 collinear starts. The list's distances and energies, per Cr, are from rougher runs with fewer k-points, on the structure relaxed from parallel spins. The differences below zero are too small for those runs to tell, and weren't followed up. The gap depends on the order: in r²SCAN+U and on the same k-points, another state, with opposed spins and no net moment, has a gap that is 0.37 eV wider. The list leaves out further states, from +6.4 up.", "The electrons with a U may settle in several states, and this is the lowest that a search found in this cell.", "In our tests on oxides of tetravalent or pentavalent Cr, so narrow a gap in r²SCAN with a U was typically a quarter of HSE06's. So it may be several times too narrow, though the only one that we could set against measurement was too wide."]}}